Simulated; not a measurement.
{"film": "densified amorphous SiO₂", "guest": "Sb", "method": "Plane-wave PAW DFT in our DFT code, at Γ, in fixed periodic cells with one added atom of the guest. Many starts were proposed by a learned potential, and r²SCAN found every structure here, with a cutoff of 330 eV, coarse grids and a held total spin. Energies are single points at those structures, with a free spin and the program's search for lower electronic states, in r²SCAN, r²SCAN+rVV10 and PBEsol at 570 eV, and in HSE06 and DD-PBE0 at 510 eV. (The cutoffs are smooth, and the program's warnings quote their upper ends, 10% higher.) Another method may prefer another site, spin or path than r²SCAN's. DD-PBE0 is PBE0 with 1/ε∞ of exact exchange, here 0.43. A full shell with a wide gap was tested for a magnetic state only in r²SCAN. There is no spin–orbit coupling, and no thermal or zero-point term. A cell's highest filled and lowest empty Kohn–Sham levels are given where they lie at the guest, shifted for its images, which can put them outside the gap.", "cells": "The film is modelled by 5 periodic cells, with no surface, which were chosen from 12 for a low energy and a wide gap. Each was built from chosen groups, with no dangling bond, by Wooten, Winer and Weaire's bond switching on our own rough springs, at a chosen 2.7 g/cm³, so its chemistry is assumed, and a deposited film has more defects. The learned potential PET-MAD-S 1.6 then relaxed each, with or without a brief anneal, and kept whichever of 40 or more local disturbances lowered it, and r²SCAN+rVV10 relaxed it to zero stress. This record uses 2 of them.", "check_against_measurements": "We found no measured energy of solution or charge level to check these against. Ten ions' bonds in silica, two silicate glasses and As₂Se₃ were a mean of 3.7% from those in X-ray absorption, and mostly too long, which missed our mark of 3%. The measured ions have compensating charges nearby, which these lack, and six are in a glass of another composition.", "known_errors": "Cells scatter by a median 0.14 eV, and in 10 trials another seed's first search moved the stablest energy by a mean of 0.15 eV (each about 6% of a typical one), and at worst by 0.65 eV. In cells four times as large, 9 energies at charge +1 moved by a mean of 0.02 eV (about 1%), 16 at +2 by 0.10 eV (2%), and 10 at higher charges by 0.25 eV (5%), and at worst by 0.53 eV. About a tenth of charged sites have a potential that is centred away from the guest, and can be further off. VASP's r²SCAN, at the same structures, differed from 21 energies of solution by a mean of 0.04 eV (1.5%). A search twice as hard found a site over 0.1 eV lower for 16 of 81 charges, and ended that much higher for 3. Real films have rarer and deeper sites, and other defects, than a few small cells do, and their density may differ.", "film_alone": {"atoms_in_a_cell": {"Si": 40, "O": 80}, "density_g_per_cm3": 2.57, "r²SCAN_permittivity_at_Γ_as_a_median_of_three_cells": {"static": 4.32, "optical": 2.33}, "gap_at_Γ_eV": {"r²SCAN": 6.37, "r²SCAN+rVV10": 6.26, "PBEsol": 5.62, "HSE06": 7.54, "DD-PBE0": 10.23}}, "definitions": "An energy of solution is that of moving one atom from its own crystal (rhombohedral Sb, relaxed in each semilocal method on a dense mesh), or from the vacuum, to the lowest site found in a cell. Any electrons go to or from the middle of that method's gap. A real contact sets another Fermi level, and each eV higher adds the charge × 1 eV, so a negative energy needn't mean that the metal dissolves. A charge is the whole cell's, and needn't be the guest's oxidation state. Its images are corrected by Kumagai and Oba's scheme. Charges from −1 to +3 were tried. A learned potential relaxed over 100 starts in a cell, in its voids and its bonds, and at each charge r²SCAN relaxed the lowest few and some others. In cell 1 r²SCAN also started from low sites found there for Bi. The guest replaces no atom, so a slow reaction with the film could end lower. A charge has values only if r²SCAN leaves no loose electron, hole or spin in the film in at least half of the cells, though the film's own bonds may take up or give a pair of electrons. A level under 0 or over the gap lies in a band. Two of the film's atoms count as bonded up to 0.33 Å over their covalent radii's sum, unless both are Si, Ge, B or P and they share two or more N, O or C neighbours. A bond is listed as broken or made only if their distance also changes by over 0.5 Å, and a metal's contacts with metals, Si or Ge aren't listed.", "stablest_charge_at_mid-gap": {"r²SCAN": "+1", "r²SCAN+rVV10": "+1", "PBEsol": "+1", "HSE06": "+1", "DD-PBE0": "+1"}, "its_mean_energy_of_solution_eV": {"from_its_crystal": {"r²SCAN": 3.03, "r²SCAN+rVV10": 2.81, "PBEsol": 3.04}, "from_the_free_atom": {"r²SCAN": 0.49, "r²SCAN+rVV10": 0.02, "PBEsol": -0.06, "HSE06": 0.45, "DD-PBE0": 0.28}}, "references'_moments_μB": {"the_free_atom": 3.0}, "mean_charge_levels_over_the_valence_edge_eV": {"r²SCAN": {"+3/+2": 1.7, "+2/+1": 1.8, "+1/0": 3.45, "0/−1": 4.76}, "r²SCAN+rVV10": {"+3/+2": 1.69, "+2/+1": 1.79, "+1/0": 3.42, "0/−1": 4.75}, "PBEsol": {"+3/+1": 1.63, "+1/0": 3.29, "0/−1": 4.07}, "HSE06": {"+3/+2": 2.6, "+2/+1": 2.64, "+1/0": 4.37, "0/−1": 5.6}, "DD-PBE0": {"+3/+2": 4.08, "+2/+1": 4.18, "+1/0": 5.85, "0/−1": 7.33}}, "methods_agree_on": {"the_stablest_charge": true, "the_sign_from_its_crystal": true, "the_sign_from_the_free_atom": false}, "by_charge": {"−1": {"mean_from_its_crystal_eV": {"r²SCAN": 4.87, "r²SCAN+rVV10": 4.71, "PBEsol": 4.78}, "mean_from_the_free_atom_eV": {"r²SCAN": 2.33, "r²SCAN+rVV10": 1.92, "PBEsol": 1.68, "HSE06": 2.88, "DD-PBE0": 3.23}, "r²SCAN_lowest_sites": {"cell 1": {"from_its_crystal_eV": 5.11, "charge_correction_in_that_eV": 0.38, "film's_bonds_changed": "none", "neighbours_Å": "O 2.52, O 2.54, Si 2.54", "guest's_Bader_charge_e": -0.04, "cell's_moment_μB": 0, "highest_filled_level": {"over_the_film's_valence_edge_eV": 5.17, "share_on_the_guest": 0.65}, "lowest_empty_level": {"over_the_film's_valence_edge_eV": 6.81, "share_on_the_guest": 0.51}, "atoms_within_3.6_Å_of_the_guest_xyz": "O 0.08 -1.30 -2.15; O -0.28 0.99 2.32; Si 2.49 0.18 -0.50; O 2.82 0.09 1.24; O 2.14 0.27 -2.24; O -1.75 2.52 0.83; Si 0.95 -0.26 -3.12; Si -0.60 2.56 1.96; O -2.39 -1.84 -1.33; O -1.65 -2.85 0.98; O 1.32 -3.19 -0.16; Si -1.30 -2.09 -2.49; O 3.22 -1.34 -0.73"}, "cell 2": {"from_its_crystal_eV": 4.63, "charge_correction_in_that_eV": 0.37, "film's_bonds_changed": {"broken": {"Si–O": 1}}, "neighbours_Å": "O 2.06, Si 2.54, Si 2.83", "guest's_Bader_charge_e": 0.42, "cell's_moment_μB": 0, "highest_filled_level": {"over_the_film's_valence_edge_eV": 4.42, "share_on_the_guest": 0.51}, "atoms_within_3.6_Å_of_the_guest_xyz": "O 1.77 0.96 0.44; Si 0.53 -1.02 2.26; Si -1.42 2.27 0.91; O -0.39 2.92 -0.23; O -2.59 -1.81 -0.22; O -1.04 1.72 2.45; O -2.65 0.33 -1.89; Si 3.20 0.36 0.74; O -0.83 -1.48 3.02; O -2.94 1.80 0.44; O 1.68 -2.22 2.14"}}}, "0": {"mean_from_its_crystal_eV": {"r²SCAN": 3.29, "r²SCAN+rVV10": 3.09, "PBEsol": 3.52}, "mean_from_the_free_atom_eV": {"r²SCAN": 0.75, "r²SCAN+rVV10": 0.3, "PBEsol": 0.42, "HSE06": 1.05, "DD-PBE0": 1.02}, "r²SCAN_lowest_sites": {"cell 1": {"from_its_crystal_eV": 3.6, "film's_bonds_changed": {"broken": {"Si–O": 1}}, "neighbours_Å": "O 2.00, Si 2.50", "guest's_Bader_charge_e": 0.82, "cell's_moment_μB": 1.0, "guest's_Hirshfeld_moment_μB": 0.66, "highest_filled_level": {"over_the_film's_valence_edge_eV": 3.46, "share_on_the_guest": 0.58}, "lowest_empty_level": {"over_the_film's_valence_edge_eV": 5.09, "share_on_the_guest": 0.56}, "atoms_within_3.6_Å_of_the_guest_xyz": "O -0.15 1.24 -1.56; Si 2.46 -0.12 0.42; O -2.25 1.37 0.60; Si 0.93 0.93 -2.71; O 1.37 -0.65 -2.65; O -1.21 -2.72 0.67; O 2.42 -1.66 0.91; O -1.26 0.37 2.86; O -0.35 -2.59 -1.83; O 1.21 2.76 1.08; Si -2.59 0.55 1.96; O 2.88 0.83 1.71; O 1.12 -0.61 3.28; Si -0.34 -3.49 -0.46; O -3.09 -0.93 1.58"}, "cell 2": {"from_its_crystal_eV": 2.98, "film's_bonds_changed": "none", "neighbours_Å": "none (the nearest is O at 3.15)", "guest's_Bader_charge_e": 0.13, "cell's_moment_μB": 3.0, "guest's_Hirshfeld_moment_μB": 2.36, "highest_filled_level": {"over_the_film's_valence_edge_eV": 3.44, "share_on_the_guest": 0.72}, "lowest_empty_level": {"over_the_film's_valence_edge_eV": 5.35, "share_on_the_guest": 0.66}, "atoms_within_3.6_Å_of_the_guest_xyz": "O -0.04 -2.75 -1.52; O -1.38 2.34 1.68; O 0.59 -0.73 3.06; O -3.23 -0.21 -0.06; O 0.62 3.23 0.08; O 2.70 0.71 2.01; O -0.34 -0.69 -3.36"}}}, "+1": {"mean_from_its_crystal_eV": {"r²SCAN": 3.03, "r²SCAN+rVV10": 2.81, "PBEsol": 3.04}, "mean_from_the_free_atom_eV": {"r²SCAN": 0.49, "r²SCAN+rVV10": 0.02, "PBEsol": -0.06, "HSE06": 0.45, "DD-PBE0": 0.28}, "r²SCAN_lowest_sites": {"cell 1": {"from_its_crystal_eV": 3.32, "charge_correction_in_that_eV": 0.36, "film's_bonds_changed": {"broken": {"Si–O": 1}}, "neighbours_Å": "O 1.96, O 2.20, Si 2.54", "guest's_Bader_charge_e": 1.35, "cell's_moment_μB": 0, "highest_filled_level": {"over_the_film's_valence_edge_eV": 1.03, "share_on_the_guest": 0.37}, "lowest_empty_level": {"over_the_film's_valence_edge_eV": 4.46, "share_on_the_guest": 0.49}, "atoms_within_3.6_Å_of_the_guest_xyz": "O -1.13 -1.14 -1.11; O -0.93 1.68 -1.07; Si -2.19 -0.07 1.29; O 1.99 -1.61 -0.89; O 0.04 -1.32 2.43; O 0.60 1.20 2.86; O -3.07 0.89 0.30; Si 0.22 2.70 -1.77; O -0.50 -3.16 0.70; Si -1.08 -1.67 -2.63; Si -2.50 2.10 -0.64; Si -0.39 0.00 3.31; O 1.20 1.78 -2.67; O -1.89 0.41 2.84; O 3.30 -0.57 1.12; O -2.82 -1.56 1.46; O 0.48 -1.77 -3.05; O 1.05 3.37 -0.59"}, "cell 2": {"from_its_crystal_eV": 2.75, "charge_correction_in_that_eV": 0.3, "film's_bonds_changed": {"broken": {"Si–O": 1}, "made": {"Si–O": 1}}, "neighbours_Å": "O 2.06", "guest's_Bader_charge_e": 0.79, "cell's_moment_μB": 2.0, "guest's_Hirshfeld_moment_μB": 1.54, "highest_filled_level": {"over_the_film's_valence_edge_eV": 2.27, "share_on_the_guest": 0.72}, "lowest_empty_level": {"over_the_film's_valence_edge_eV": 4.19, "share_on_the_guest": 0.66}, "atoms_within_3.6_Å_of_the_guest_xyz": "O -0.08 2.06 0.00; O -1.43 1.82 2.16; O -0.03 -2.98 -1.13; Si -0.68 2.88 1.23; O -1.05 1.20 -2.86; O -3.20 -0.89 0.16; O 2.76 1.85 0.52; O 1.59 1.40 -2.67; O -0.23 -1.29 -3.22; O 2.68 0.05 2.30; O 2.58 -1.03 -2.26"}}}, "+2": {"mean_from_its_crystal_eV": {"r²SCAN": 4.42, "r²SCAN+rVV10": 4.15, "PBEsol": 4.28}, "mean_from_the_free_atom_eV": {"r²SCAN": 1.88, "r²SCAN+rVV10": 1.36, "PBEsol": 1.18, "HSE06": 1.58, "DD-PBE0": 1.21}, "r²SCAN_lowest_sites": {"cell 1": {"from_its_crystal_eV": 4.83, "charge_correction_in_that_eV": 1.48, "film's_bonds_changed": "none", "neighbours_Å": "O 2.21, O 2.35, O 2.37", "guest's_Bader_charge_e": 1.48, "cell's_moment_μB": 1.0, "guest's_Hirshfeld_moment_μB": 0.75, "highest_filled_level": {"over_the_film's_valence_edge_eV": 0.26, "share_on_the_guest": 0.66}, "lowest_empty_level": {"over_the_film's_valence_edge_eV": 2.07, "share_on_the_guest": 0.66}, "atoms_within_3.6_Å_of_the_guest_xyz": "O 0.50 -1.35 1.68; O 2.00 -1.20 -0.25; O -2.31 -0.26 0.46; O 1.53 1.63 -1.62; Si 1.82 -2.23 1.04; O -1.91 -1.53 -1.84; O 1.34 2.90 0.60; Si -3.05 -0.86 -0.94; O -1.96 1.59 2.19; Si 2.44 2.44 -0.49; O 1.50 -1.42 -2.84; Si 2.71 -1.44 -1.78; Si -0.33 -1.57 3.17; Si -3.16 0.76 1.53"}, "cell 2": {"from_its_crystal_eV": 4.02, "charge_correction_in_that_eV": 1.35, "film's_bonds_changed": {"broken": {"Si–O": 1}, "made": {"Si–O": 1}}, "neighbours_Å": "O 1.96, O 2.28", "guest's_Bader_charge_e": 1.46, "cell's_moment_μB": 1.0, "guest's_Hirshfeld_moment_μB": 0.74, "highest_filled_level": {"over_the_film's_valence_edge_eV": 0.65, "share_on_the_guest": 0.66}, "lowest_empty_level": {"over_the_film's_valence_edge_eV": 2.48, "share_on_the_guest": 0.66}, "atoms_within_3.6_Å_of_the_guest_xyz": "O 0.04 1.89 0.51; O -0.60 0.76 -2.07; O 1.92 1.12 -2.08; O -0.01 -1.63 -2.60; Si -1.23 -0.59 -2.86; O -2.41 -0.97 -1.86; Si -0.50 2.61 1.84; Si 0.57 1.79 -2.65; O -1.22 1.44 2.66; O -2.98 -1.22 0.72; O 0.16 -3.31 -0.55; O 2.93 1.53 1.09; Si -3.41 -0.50 -0.68; O 2.78 -1.35 -1.67"}}}, "+3": {"mean_from_its_crystal_eV": {"r²SCAN": 5.91, "r²SCAN+rVV10": 5.59, "PBEsol": 5.4}, "mean_from_the_free_atom_eV": {"r²SCAN": 3.37, "r²SCAN+rVV10": 2.8, "PBEsol": 2.3, "HSE06": 2.75, "DD-PBE0": 2.25}, "r²SCAN_lowest_sites": {"cell 1": {"from_its_crystal_eV": 5.64, "charge_correction_in_that_eV": 2.82, "film's_bonds_changed": {"broken": {"Si–O": 2}, "made": {"Si–O": 2}}, "neighbours_Å": "O 1.89, O 2.16, O 2.37", "guest's_Bader_charge_e": 2.08, "cell's_moment_μB": 0, "lowest_empty_level": {"over_the_film's_valence_edge_eV": 2.52, "share_on_the_guest": 0.52}, "atoms_within_3.6_Å_of_the_guest_xyz": "O -0.27 -1.73 0.71; O -1.03 -0.01 -1.90; O -1.98 0.71 1.08; O 1.27 -1.77 -1.62; O 1.91 1.51 1.38; O 2.78 -0.15 -0.31; O 1.06 1.54 -2.27; O -1.06 2.79 -0.09; Si -1.67 2.36 1.34; Si 2.91 0.22 1.28; Si -0.06 0.77 -3.12; O -0.45 2.26 2.40; O 2.37 -1.05 2.11; Si -1.17 -2.62 1.75; Si -2.68 -0.48 -2.10; Si 2.85 -1.45 -1.29"}, "cell 2": {"from_its_crystal_eV": 6.18, "charge_correction_in_that_eV": 3.12, "film's_bonds_changed": {"broken": {"Si–O": 2}, "made": {"Si–O": 2}}, "neighbours_Å": "O 1.97, O 2.27, O 2.35, O 2.47, O 2.58", "guest's_Bader_charge_e": 2.09, "cell's_moment_μB": 0, "lowest_empty_level": {"over_the_film's_valence_edge_eV": 1.9, "share_on_the_guest": 0.53}, "atoms_within_3.6_Å_of_the_guest_xyz": "O 1.36 -0.96 -1.05; O 0.40 -1.69 1.46; O 1.42 0.49 1.81; O 1.47 1.49 -1.32; O -1.01 1.38 -1.93; O -1.94 -0.99 -1.56; O -2.24 0.59 1.58; Si 2.41 0.13 -1.64; O -0.52 -2.92 -0.61; Si 1.58 -1.05 2.43; Si 0.36 2.15 -2.36; Si -2.12 0.34 -2.54; Si -0.05 -3.21 0.91; Si -1.45 -2.57 -1.89; O -1.70 3.04 0.73"}}}}, "doubts": ["Some of these results are doubtful; see the notes after them."], "notes_on_the_results": {"doubts": ["At charge 0, the cells' sites rank quite differently in PBEsol than in r²SCAN, so the mean there is probably too high, and its levels unsure.", "At charge +1, the cells' sites rank quite differently in PBEsol than in r²SCAN, so the mean there is probably too high, and its levels unsure."]}, "run_times": ["the guest's starting places, by geometry alone, 2 runs: 12 to 13 s each on 4 vCPUs (AMD EPYC 9755).", "relaxations with a learned potential, and not DFT, 20 runs (121 atoms): 4 to 28 s each on one shared H100.", "relaxations at each charge, in r²SCAN at the searches' cutoff, in our DFT code, 2 runs (121 atoms): 124 to 136 s each on one H100.", "relaxations at each charge, in r²SCAN at the searches' cutoff, in our DFT code, 6 runs (121 atoms): 93 to 412 s each on 4 vCPUs (AMD EPYC 9755).", "relaxations of the film with the guest taken out, in r²SCAN at the searches' cutoff, in our DFT code, 3 runs (120 atoms): 161 to 527 s each on 4 vCPUs (AMD EPYC 9755).", "single points in r²SCAN, with the search for lower states, in our DFT code, 3 runs (120 atoms): 52 to 160 s each on 8 vCPUs (AMD EPYC 9755).", "single points in r²SCAN, then r²SCAN+rVV10, then PBEsol, with the search for lower states, in our DFT code, 12 runs (120 to 121 atoms): 51 to 1,032 s each on 8 vCPUs (AMD EPYC, AMD EPYC 9755).", "single points in HSE06, then DD-PBE0, with the search for lower states, in our DFT code, 2 runs (120 atoms): 13 to 21 s each on one H200.", "single points in HSE06, then DD-PBE0, with the search for lower states, in our DFT code, 10 runs (121 atoms): 16 to 60 s each on one H100.", "the free atom in r²SCAN, in our DFT code (1 atoms): 38 s on 8 vCPUs (AMD EPYC).", "the free atom in r²SCAN+rVV10, in our DFT code (1 atoms): 64 s on 8 vCPUs (AMD EPYC).", "the free atom in PBEsol, in our DFT code (1 atoms): 25 s on 8 vCPUs (AMD EPYC).", "the free atom in HSE06, in our DFT code (1 atoms): 30 s on 8 vCPUs (AMD EPYC).", "the free atom in DD-PBE0, in our DFT code (1 atoms): 39 s on 8 vCPUs (AMD EPYC 9755).", "the guest's own crystal, relaxed in r²SCAN, in our DFT code (2 atoms): 23 s on 8 vCPUs (AMD EPYC).", "the guest's own crystal, relaxed in r²SCAN+rVV10, in our DFT code (2 atoms): 21 s on 8 vCPUs (AMD EPYC).", "the guest's own crystal, relaxed in PBEsol, in our DFT code (2 atoms): 15 s on 8 vCPUs (AMD EPYC)."]}